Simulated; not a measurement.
{"formula": "FeSnF4", "space_group": "C2/c", "property": "spontaneous polarisation and its reversal", "method": {"name": "the symmetry of the structure as r²SCAN+U (U = 2.5 eV on Fe) relaxed it, within 0.03 Å", "program": "dft", "known_error": "A shallow polar well can be lost in this method, as that of SbSI, a real ferroelectric, was in our tests."}, "notes": ["The values leave out spin–orbit coupling.", "The remaining notes are on the crystal's structure and ground state.", "In our tests on five chlorides and bromides, the gap in r²SCAN with a U was up to 1.5 eV too narrow. We have tested no fluoride, whose gap may be several eV too narrow.", "r²SCAN+U can choose the wrong magnetic order, or give one to a crystal that really has none."], "caution": "The crystal's structure or ground state is in some doubt; see the notes after the results.", "structure": {"cell": {"a": 12.819, "b": 4.864, "c": 5.625, "beta": 102.21}, "sites": [["Fe", "4c", 0.25, 0.25, 0], ["Sn", "4e", 0, 0.2439, 0.25], ["F", "8f", 0.0895, 0.4271, 0.9516], ["F", "8f", 0.1924, 0.0549, 0.2774]], "relaxed_in": "r²SCAN+U (U = 2.5 eV on Fe)", "starting_structure": "a calculated one from the Alexandria database"}, "values": {"spontaneous_polarisation_μC_per_cm2": 0}, "ground_state": {"method": "r²SCAN+U", "program": "dft", "energy_above_hull_meV_per_atom": 24, "magnetic_order": "antiferromagnetic"}, "notes_on_the_results": {"notes": ["The polar starting structure relaxes into one that isn't polar, and so has nothing to reverse.", "The remaining notes are on the crystal's structure and ground state.", "The crystal's relaxation moved far from the starting structure.", "The crystal's relaxation began in space group Cc with 12 atoms in the primitive cell, and ended within 0.03 Å of the higher symmetry of space group C2/c.", "Another structure of this formula, one from Alexandria in space group P-1, lies 5 meV per atom below the crystal."]}}